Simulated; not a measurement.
{"formula": "NiTe2", "space_group": "Pa-3", "property": "surface energy and work function", "of": {"face": "(1 0 0)", "termination": "Te, with Ni at 0.82 Å beneath it as cut"}, "method": {"name": "r²SCAN on a slab", "program": "dft", "known_error": "In our r²SCAN tests on four faces of Fe and Ni, work functions were 0.25 to 1.0 eV too low, and Fe's mean surface energy matched measurement; other magnets' are untested."}, "notes": ["The slab was started in the crystal's magnetic order, and no other was tried at the face.", "The surface stress is rough: in our test on one face of a metal, it went from 0.8 to 1.9 N/m with the mesh and the thickness.", "The moments are sizes, for each element's outermost atoms, however deep those lie. Each is within a sphere whose radius is about 0.4 of its atom's shortest bond, so a change in that bond at the face changes the value by that alone.", "The cut breaks 9.5 Ni–Te (2.67 Å) bonds per nm², for the two new faces together.", "The slab is bare and stoichiometric. A learned potential (PET-OMat) chose its cut and starting positions, from which r²SCAN relaxed it. A reconstruction may have been missed, and no other thickness was tried.", "The values leave out spin–orbit coupling.", "The remaining notes are on the crystal's structure and ground state.", "A real form can lie above another if it is made at high pressure or temperature. DFT can also misrank two forms, as r²SCAN puts rutile above anatase, and hcp Co above bcc."], "caution": "Some of these results are doubtful; see the notes after them.", "values": {"surface_energy_J_per_m2": 0.37, "work_function_eV": 4.69, "tensile_surface_stress_averaged_over_directions_N_per_m": 1.5, "outer_atoms_move_out_from_slab_middle_A": {"Te": 0.01}, "moment_within_spheres_of_topmost_atoms_μB": {"Ni": 0.66}, "their_moment_within_spheres_in_the_crystal_μB": {"Ni": 0.84}}, "measured": ["Measured on NiTe2 (P-3m1): work function 4.5 eV (single crystal, (0001) face, 300 K, low-energy cutoff in two-photon photoemission)."], "structure": {"cell": {"a": 6.47}, "sites": [["Ni", "4a", 0, 0, 0], ["Te", "8c", 0.3726, 0.3726, 0.3726]], "relaxed_in": "r²SCAN", "starting_structure": "a calculated one from the Materials Project", "slab": {"atoms": 24, "thickness_A": 12.9, "surface_cell": {"a": 6.45, "b": 6.5, "gamma": 90.0}}}, "ground_state": {"method": "r²SCAN", "program": "dft", "energy_above_hull_meV_per_atom": 63, "magnetic_order": "antiferromagnetic"}, "notes_on_the_results": {"notes": ["The atoms of so soft a crystal can stay where the learned potential left them, with forces under the limit, so the outer atoms' moves are unsure.", "The remaining notes are on the crystal's structure and ground state.", "The crystal lies 63 meV per atom above another structure of this formula, a measured one (COD 1539163) in space group P-3m1.", "Only some starts reach its moments, and DFT often gives such a metal moments that the real one lacks, so this one's may not be real.", "In its magnetic order, a distortion strains the crystal by up to 0.5%, which is averaged out in the structure that is given."]}, "run_times": {"this_property": ["The learned potential PET-OMat, first guess at the structure, which DFT may not use (12 atoms): 8 s on 4 vCPUs (Intel Xeon).", "The learned potential PET-OMat, screening and relaxations of candidate slabs, 3 runs (at most 96 atoms): from 83 s (1 face) to 2.7 min (8 faces) on 16 vCPUs, summing to 5.7 min.", "r²SCAN relaxation in a fixed cell, 11 runs (spin-polarised, cell with vacuum): from 4.2 min (24 atoms, 36 k-points, 5 steps) to 13 min (24 atoms, 36 k-points, 10 steps) on 16 vCPUs, summing to 91 min.", "r²SCAN single point, 9 runs (spin-polarised): from 51 s (12 atoms, 891 k-points) to 11 min (36 atoms, 54 k-points, cell with vacuum) on 16 vCPUs, summing to 34 min.", "Together these used 35 vCPU-hours.", "These runs were for 6 cuts of its faces together."]}}